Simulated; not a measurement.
{"formula": "MnV2Se4S2", "space_group": "R3m", "property": "lattice thermal conductivity", "of": {"temperature_K": 600}, "method": {"name": "the phonons' Boltzmann equation with three-phonon, four-phonon and isotope scattering but none by electrons or spins, and wave-like tunnelling between branches, on forces from r²SCAN+rVV10", "program": "The DFT code, phono3py 4.13 and FourPhonon 1.3, with our own scripts for the force constants", "known_error": "In our test on six metals, against the lattice's part in published calculations that have the electrons' scattering, three came within 15% and three were about 2 to 4 times too high, and four carbides and nitrides that we checked for their high values were 4 to 9 times too high."}, "notes": ["The crystal is taken as perfectly ordered, and any mixing of its elements on one kind of site, as in a solid solution, would usually lower the conductivity, and greatly if their masses differ widely.", "The conductivity is a mean over directions, for the perfect lattice as it is at 0 K, whether or not that survives to this temperature.", "The force constants were fitted to the forces in 40 randomly displaced supercells, without the long-range forces of Born charges, which need a gap.", "The strongest bonds set the cubic forces' share, which says little of a loosely held atom.", "The carriers' medians are weighted by the heat that each mode carries, and that of the free path needn't be the product of the other two. These medians follow whichever modes still carry the heat, so more scattering can raise them.", "Branches are counted from the lowest at each wavevector.", "The phonons' mesh has 1,089 wavevectors, and a listed mode's share of the heat is that of all its equivalent wavevectors together. The modes nearest Γ also stand for the longer waves that the mesh misses, so their shares, and those of the lowest frequencies, depend on the mesh.", "Tunnelling between branches is in the conductivity, and is left out of the shares of the heat and of the medians.", "The grains' walls are taken to scatter every phonon.", "An element's sites are numbered in the order in which the structure lists them.", "The heat capacity and the diffusivity too are the vibrations' alone.", "The supercells' electrons are smeared by 0.2 eV, which weakens any anomaly that comes from the Fermi surface.", "Wavevectors q are in the reciprocal axes of the conventional cell.", "The remaining notes are on the crystal's structure and ground state.", "Without a U, r²SCAN+rVV10 can turn an insulating sulfide or selenide with moments into a metal, as r²SCAN did GaV₄S₈ in our tests, though most such metals had no gap in HSE06 either.", "r²SCAN+rVV10 can give a metal moments that are too large, or that the real one lacks, and can choose the wrong order."], "caution": "Some of these results are doubtful; see the notes after them.", "values": {"conductivity_W_per_m_K": 10, "conductivity_by_axis_W_per_m_K": null, "isotopically_pure_conductivity_W_per_m_K": 10, "conductivity_in_100_nm_grains_W_per_m_K": 7.1, "frequency_below_which_heat_is_carried_in_100_nm_grains_cm-1": {"50%": 86, "90%": 150}, "percent_of_heat_by_the_lowest_three_branches_in_100_nm_grains": 30, "lattice_thermal_diffusivity_mm2_per_s": 4.9, "isochoric_heat_capacity_MJ_per_m3_K": 2.05, "heat_carriers": {"median_free_path_nm": 31, "median_speed_km_per_s": 2.7, "median_lifetime_ps": 9.0, "percent_of_heat_capacity_that_carries_half_the_heat": 3.6}, "frequency_below_which_heat_is_carried_cm-1": {"50%": 71, "90%": 139}, "percent_of_heat_by_frequency_cm-1": {"0 to 60": 39, "60 to 80": 15, "80 to 100": 19, "100 to 120": 8, "120 to 140": 10, "140 to 160": 4, "160 to 180": 1, "over 180": 4}, "percent_of_heat_by_branch": {"1": 11, "2": 11, "3": 8, "4": 10, "5": 9, "6": 6, "7 to 27": 46}, "modes_that_carry_the_most_heat": [{"branch": 7, "at": "q = (1/11, 0, 0)", "equivalent_wavevectors": 6, "frequency_cm-1": 52, "speed_km_per_s": 4.8, "lifetime_ps": 27, "percent_of_heat": 1.9}, {"branch": 7, "at": "q = (0, 1/11, 1/3)", "equivalent_wavevectors": 6, "frequency_cm-1": 52, "speed_km_per_s": 4.8, "lifetime_ps": 27, "percent_of_heat": 1.8}, {"branch": 7, "at": "q = (1/11, 0, 1/3)", "equivalent_wavevectors": 6, "frequency_cm-1": 53, "speed_km_per_s": 4.7, "lifetime_ps": 26, "percent_of_heat": 1.7}, {"branch": 7, "at": "q = (0, 1/11, 2/3)", "equivalent_wavevectors": 6, "frequency_cm-1": 52, "speed_km_per_s": 4.7, "lifetime_ps": 26, "percent_of_heat": 1.5}, {"branch": 7, "at": "q = (1/11, 0, 2/3)", "equivalent_wavevectors": 6, "frequency_cm-1": 53, "speed_km_per_s": 4.6, "lifetime_ps": 24, "percent_of_heat": 1.4}, {"branch": 7, "at": "q = (0, 1/11, 1)", "equivalent_wavevectors": 6, "frequency_cm-1": 53, "speed_km_per_s": 4.6, "lifetime_ps": 24, "percent_of_heat": 1.1}, {"branch": 7, "at": "q = (1/11, 0, 1)", "equivalent_wavevectors": 6, "frequency_cm-1": 53, "speed_km_per_s": 4.4, "lifetime_ps": 21, "percent_of_heat": 1.0}, {"branch": 7, "at": "q = (0, 1/11, 4/3)", "equivalent_wavevectors": 6, "frequency_cm-1": 53, "speed_km_per_s": 4.4, "lifetime_ps": 21, "percent_of_heat": 0.8}], "heat_capacity_weighted_anharmonic_linewidth_percent_of_frequency": 1.9, "cubic_forces_at_classical_thermal_displacements_percent_of_harmonic": 24, "four_phonon_percent_of_heat_carrying_phonons_scattering": 9, "tunnelling_percent_of_conductivity": 1}, "structure": {"cell": {"a": 3.332, "c": 55.571}, "sites": [["Mn", "3a", 0, 0, 0], ["V", "3a", 0, 0, 0.2239], ["V", "3a", 0, 0, 0.775], ["Se", "3a", 0, 0, 0.08], ["Se", "3a", 0, 0, 0.1369], ["Se", "3a", 0, 0, 0.8621], ["Se", "3a", 0, 0, 0.919], ["S", "3a", 0, 0, 0.3082], ["S", "3a", 0, 0, 0.3585]], "relaxed_in": "r²SCAN+rVV10", "starting_structure": "a calculated one from the Alexandria database"}, "ground_state": {"method": "r²SCAN+rVV10", "program": "dft", "energy_above_hull_meV_per_atom": 134, "magnetic_order": "ferrimagnetic", "kind_of_order_is_decided_in_this_method": false}, "notes_on_the_results": {"notes": ["The values by direction aren't settled, since the mesh of phonons is too coarse for them.", "The forces are those of the ferrimagnetic state that was calculated, at 0 K. Its spins then have less symmetry than the crystal, so the fit averages the force constants over their domains, and misses the harmonic forces by 1.3%. Heat that the spins carry is left out, and so is their scattering of phonons. That scattering would lower the lattice's part, above all where the spins are disordered.", "In r²SCAN+rVV10 the crystal has no gap, or one of under 0.1 eV. Heat that electrons carry, which is most of a good metal's, is left out, and so is their scattering of phonons. In our test, InAs, InSb and black phosphorus, whose calculated gaps are under 0.1 eV, came within 13% of their measured conductivities. Cu, TiC and θ-TaN came within 15% of the lattice's part in published calculations that have that scattering, but W was 4 times as high. Al was about 2 to 3.5 times as high as published even without it. TiN, HfN, TaC and NbC, which were checked for their high values, were 4 to 9 times as high as published lattice parts.", "The conductivity would be 13% higher without four-phonon scattering, and 13% lower in the relaxation-time approximation.", "Our own correction for the longest sound waves, which phono3py's mesh samples poorly, gives 6% of the conductivity.", "By the fitted force constants, the lowest optical mode at Γ is 20 cm⁻¹, moving the atoms mostly perpendicular to c, with 75% of its kinetic energy on Se (21% on Se4 and 21% on Se3) and 24% on V (14% on V1 and 11% on V2); and the lowest mode of the waves that double the cell, at q = (0, 0, 3/2), is 12 cm⁻¹, moving the atoms mostly perpendicular to c, with 69% of its kinetic energy on Se (26% on Se2 and 26% on Se1) and 22% on V (17% on V2). Under 40 cm⁻¹ the fit can be off by tens of cm⁻¹, and can hide a weak instability. A mode can be low because its atoms are heavy, so these shares needn't show which atom is held most loosely.", "In its harmonic spectrum, by frozen waves, a mode at Γ or on the zone's boundary is too soft, beside the calculation's noise, to be sure of its frequency or that it's real.", "The remaining notes are on the crystal's structure and ground state.", "The crystal's relaxation began in space group P3m1 with 9 atoms in the primitive cell, and didn't keep that symmetry.", "The magnetic order is undecided, since the lowest states are too close to rank with confidence."]}, "run_times": {"this_property": ["Drawing of randomly displaced supercells: 2 s on 4 vCPUs (AMD EPYC).", "r²SCAN+rVV10 single point, 42 runs (spin-polarised): from 3.3 min (108 atoms, 12 k-points) to 15 min (180 atoms, 12 k-points) on 16 vCPUs, summing to 6.0 h.", "r²SCAN+rVV10 single point, 2 runs (180 atoms, 24 k-points, spin-polarised): 4.5 to 7.2 min each on 32 vCPUs (AMD EPYC).", "phono3py and FourPhonon, phonon Boltzmann transport with three-phonon scattering and randomly sampled four-phonon processes, after a fit of force constants to given forces (9 atoms, 1,089 three-phonon q-points): 3.9 min on 16 vCPUs (AMD EPYC).", "Together these used 103 vCPU-hours."]}}